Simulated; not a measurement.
{"material": "amorphous SiO₂/largely crystalline HfO₂ with an oxide layer of 50% Sm and 50% Sr", "family": "dipole layers between amorphous silica and largely crystalline hafnia", "design": {"dopant": "Sm", "codopant": "Sr", "share": 50}, "added_cations_1e14_per_cm2": {"Sm": 3.63, "Sr": 3.63}, "method": "Learned potentials made this structure. NEP89 quenched the two films, and PET-MAD relaxed them, and then, with every mass set to 25 u, melted the middle of the stack at 5000 K, held it at 3200 K for 4.5 ps, cooled it to 1400 K in 9 ps and then to 100 K, and relaxed it. r²SCAN in our DFT code at 500 eV (PAW, Γ point, dipole correction) then relaxed it for up to 12 steps, towards 0.12 eV/Å. Atoms tagged 0 stayed where the potentials put them, and those tagged 2 moved as one body. The undoped stacks' and crystalline oxides' values were calculated beforehand in our DFT code, with the same PAW files. A threshold shift is the vacuum step of a blank, which is the same stack with a layer of HfO₂, less this stack's. The learned potential is poor for open 4f shells, so it melted Y in place of Sm, and only the DFT relaxation tells the two apart. There Sm is trivalent, with its 4f electrons held in the core, so their levels are left out of the gap.", "check_against_measurements": "This method missed its check: for six elements, differences between mean shifts were 0.32 V off, where 0.25 was allowed and predicting no change gives 0.44. That supports a large change's direction, and not its size. The other quantities are unchecked. No measured shift was compared for Sm. Measured with Sr alone, in other stacks: the most negative of five caps of unknown dose (Kirsch et al., Applied Physics Letters, 2008), whose shifts were 0.25 to 0.6 V in size (Sivasubramani et al., VLSI Symposium 2007).", "limits": "There is no silicon channel, gate metal or fixed charge, and the layer was put at the interface by hand. The potentials have no explicit long-range electrostatics. PET-MAD's energies favour large dipoles more than r²SCAN's do, so it probably exaggerates differences between layers. The slab's free faces can set its gap. The melt's height is fixed by an assumed volume for each oxide, which the added thickness mostly repeats.", "note": "This is one small glass. Its step scatters from glass to glass by 0.6 to 1.2 V, depending on the layer, so only the mean of many is a prediction. A state's shares are as our DFT code divides it among the atoms, and another division would give other shares.", "caution": "Some of these results are doubtful; see the notes after them.", "zero_of_the_shifts": "The blank only adds HfO₂ to HfO₂, which should shift nothing, yet its vacuum step lies 0.26 ± 0.05 V from that of the stack with no layer, for an unknown cause. So the zero of these shifts is unsure by about that much, and those from the blank were mostly more negative than the measured ones.", "threshold_shift_of_all_cells_V": {"mean": -0.923, "standard_error": 0.067, "cells": 128, "mean_from_the_stack_with_no_layer": -0.659}, "r2SCAN": {"vacuum_step_hafnia_less_silica_eV": 0.391, "slab_gap_eV": 3.883, "highest_filled_state_shares": {"O": 0.94, "Si": 0.0, "Hf": 0.05, "Sm": 0.0, "Sr": 0.0}, "lowest_empty_state_shares": {"O": 0.62, "Si": 0.09, "Hf": 0.03, "Sm": 0.12, "Sr": 0.15}, "threshold_shift_V": -0.845, "largest_force_left_eV_per_angstrom": 0.098, "dopants": {"Sm": {"effective_coordination_number": 5.7, "oxygen_bond_angstrom": 2.353, "share_of_its_oxygens_on_Si": 0.58, "share_of_its_oxygens_on_Hf": 0.42}, "Sr": {"effective_coordination_number": 5.86, "oxygen_bond_angstrom": 2.58, "share_of_its_oxygens_on_Si": 0.71, "share_of_its_oxygens_on_Hf": 0.38}}, "Si_O_Si_bridges": 43, "oxygens_on_one_Si": 12, "O_O_bonds": 0}, "structure_from_the_learned_potentials": {"cell_angstrom": [10.5, 10.5, 29.0], "elements": "O O Si Si Si O O O Si O O Si O O Si O Si O Si Si O O O O O Si O Si O O O O Si O Si Si O O Si O O O O Si O O O O O O Si O O Si O O O O O O Si O Si O Si Si O O O Si Si O O O O O O O Hf O O Hf O Hf O Hf Hf O Hf O Hf Hf O O Hf O O O Hf O O O O O O Hf O O Hf O O Hf O O Hf O Hf O Hf O Hf Hf Hf O Hf O Hf O O O Hf O O O O O O O O O Hf O O Hf O Sm Sr O O O Sm O O O Sm O Sr O Sr Sm Sr O", "tags": "111000111001100110111010000111100000001000100111101011110011111010111000221111211121221112211211222122211221112111112111122122111212121122111112111111111111111111", "positions_angstrom": [[4.121, 1.481, 13.491], [9.82, 1.356, 9.872], [8.737, 6.96, 12.322], [5.177, 0.056, 6.812], [10.236, 8.836, 7.198], [8.065, 0.122, 8.511], [3.132, 4.081, 13.467], [0.337, 1.408, 12.371], [8.962, 3.938, 12.571], [1.141, 4.42, 7.591], [4.697, 5.555, 5.631], [0.989, 6.731, 11.028], [5.689, 10.106, 11.27], [2.021, 5.082, 5.227], [1.091, 3.98, 6.025], [1.666, 10.408, 10.383], [5.004, 0.259, 12.792], [6.965, 6.523, 6.775], [9.294, 10.304, 9.595], [4.844, 4.723, 9.485], [1.196, 6.334, 9.465], [5.476, 10.496, 8.375], [7.991, 6.667, 9.179], [4.266, 1.364, 6.413], [8.49, 2.088, 6.782], [3.159, 6.142, 5.757], [2.283, 10.496, 5.441], [5.038, 9.762, 9.78], [1.774, 8.061, 11.507], [1.678, 2.427, 10.221], [6.166, 8.505, 9.523], [9.384, 10.019, 6.402], [2.674, 8.983, 5.955], [4.204, 9.258, 6.532], [2.622, 1.268, 6.425], [8.585, 3.684, 6.438], [8.774, 4.814, 7.619], [2.877, 6.382, 7.344], [2.464, 1.124, 9.596], [6.706, 0.15, 6.206], [2.934, 7.616, 5.073], [1.292, 8.655, 6.787], [1.559, 5.591, 12.021], [8.154, 0.487, 6.933], [1.854, 2.555, 5.847], [8.659, 9.881, 10.985], [3.24, 4.748, 9.275], [5.787, 9.664, 13.827], [5.407, 6.126, 10.162], [9.471, 7.399, 7.005], [2.256, 5.443, 13.495], [7.084, 4.106, 5.848], [3.515, 9.779, 12.434], [0.241, 2.201, 10.949], [5.237, 3.561, 10.501], [3.727, 8.792, 10.023], [10.009, 3.853, 5.592], [5.543, 4.683, 7.995], [6.412, 1.321, 12.654], [7.256, 7.107, 11.593], [6.706, 7.115, 10.028], [1.17, 5.659, 14.699], [10.409, 1.698, 13.931], [2.164, 1.002, 7.985], [2.64, 9.356, 11.122], [2.068, 5.464, 8.408], [9.916, 7.034, 11.231], [3.99, 0.889, 10.016], [7.48, 3.622, 12.108], [8.352, 6.4, 7.637], [6.032, 5.204, 6.521], [10.206, 9.215, 8.778], [9.337, 3.246, 22.282], [1.831, 10.106, 21.663], [10.076, 1.717, 20.389], [7.604, 4.46, 17.06], [3.346, 5.085, 16.335], [3.89, 8.37, 16.375], [3.274, 8.506, 22.112], [3.261, 6.702, 13.88], [7.632, 4.27, 20.265], [8.84, 8.272, 18.63], [9.916, 8.59, 23.927], [5.93, 3.498, 21.186], [1.862, 1.511, 23.588], [3.043, 1.47, 21.925], [8.621, 5.041, 18.671], [5.009, 5.572, 21.042], [6.192, 3.099, 16.823], [4.091, 3.288, 22.078], [8.648, 1.327, 22.078], [0.693, 0.027, 19.79], [7.414, 1.53, 17.108], [6.772, 4.662, 22.823], [6.041, 10.422, 20.948], [7.523, 1.131, 20.047], [9.728, 6.94, 22.041], [7.174, 7.653, 23.853], [5.899, 6.526, 22.902], [0.488, 1.148, 18.002], [9.842, 10.081, 21.787], [1.467, 3.462, 21.789], [1.943, 8.558, 23.742], [6.716, 2.077, 22.21], [8.958, 5.512, 13.069], [0.588, 6.832, 23.502], [1.685, 6.722, 21.803], [2.112, 1.654, 20.148], [6.031, 7.297, 19.949], [2.376, 5.001, 19.973], [1.854, 4.937, 23.811], [3.583, 1.637, 18.593], [2.199, 6.821, 17.985], [10.23, 5.081, 20.283], [8.811, 1.606, 18.607], [9.399, 0.486, 14.41], [8.682, 5.15, 22.043], [4.758, 6.68, 18.518], [0.886, 3.311, 19.696], [2.642, 10.272, 18.561], [1.057, 6.696, 19.75], [2.985, 5.082, 22.103], [0.474, 3.294, 23.483], [7.6, 8.84, 20.245], [8.344, 8.449, 22.448], [9.858, 1.329, 23.77], [3.582, 8.494, 18.373], [0.947, 8.316, 15.888], [4.771, 1.506, 20.239], [7.341, 10.243, 22.446], [3.61, 5.039, 18.261], [9.878, 5.12, 23.823], [7.457, 6.757, 18.656], [5.358, 8.298, 21.665], [7.39, 6.717, 21.461], [9.967, 6.529, 18.166], [3.904, 6.673, 23.163], [4.27, 10.43, 22.35], [2.903, 7.981, 20.214], [9.332, 10.207, 18.569], [2.485, 7.002, 15.827], [9.799, 3.412, 18.353], [5.058, 3.583, 18.496], [0.65, 10.179, 23.376], [5.331, 9.246, 19.107], [3.175, 2.668, 15.172], [6.891, 1.862, 10.214], [4.467, 1.517, 16.784], [8.55, 8.73, 16.684], [8.702, 8.045, 13.497], [5.395, 3.267, 12.862], [9.968, 3.599, 11.293], [2.39, 3.226, 18.172], [0.242, 8.514, 19.616], [7.924, 10.09, 12.975], [5.482, 3.428, 15.044], [9.539, 6.686, 15.492], [9.557, 3.105, 13.852], [4.878, 7.716, 12.556], [10.452, 10.188, 16.324], [6.06, 9.889, 16.383], [1.126, 1.651, 14.986]]}, "structure_after_r2SCAN": {"cell_angstrom": [10.5, 10.5, 29.0], "elements": "O O Si Si Si O O O Si O O Si O O Si O Si O Si Si O O O O O Si O Si O O O O Si O Si Si O O Si O O O O Si O O O O O O Si O O Si O O O O O O Si O Si O Si Si O O O Si Si O O O O O O O Hf O O Hf O Hf O Hf Hf O Hf O Hf Hf O O Hf O O O Hf O O O O O O Hf O O Hf O O Hf O O Hf O Hf O Hf O Hf Hf Hf O Hf O Hf O O O Hf O O O O O O O O O Hf O O Hf O Sm Sr O O O Sm O O O Sm O Sr O Sr Sm Sr O", "tags": "111000111001100110111010000111100000001000100111101011110011111010111000221111211121221112211211222122211221112111112111122122111212121122111112111111111111111111", "positions_angstrom": [[3.937, 1.278, 13.45], [9.847, 1.339, 9.811], [8.66, 6.839, 12.283], [5.177, 0.056, 6.812], [10.236, 8.836, 7.198], [8.065, 0.122, 8.511], [2.9, 3.803, 13.32], [0.281, 1.345, 12.326], [8.834, 3.782, 12.466], [1.141, 4.42, 7.591], [4.697, 5.555, 5.631], [0.884, 6.634, 10.95], [5.58, 9.854, 11.246], [2.021, 5.082, 5.227], [1.091, 3.98, 6.025], [1.605, 10.351, 10.337], [4.833, 0.076, 12.766], [6.965, 6.523, 6.775], [9.301, 10.307, 9.574], [4.828, 4.677, 9.464], [1.115, 6.332, 9.377], [5.476, 10.496, 8.375], [7.965, 6.649, 9.175], [4.266, 1.364, 6.413], [8.49, 2.088, 6.782], [3.159, 6.142, 5.757], [2.283, 10.496, 5.441], [4.952, 9.656, 9.727], [1.648, 7.963, 11.44], [1.694, 2.383, 10.244], [6.038, 8.39, 9.361], [9.384, 10.019, 6.402], [2.674, 8.983, 5.955], [4.204, 9.258, 6.532], [2.622, 1.268, 6.425], [8.585, 3.684, 6.438], [8.774, 4.814, 7.619], [2.877, 6.382, 7.344], [2.44, 1.072, 9.604], [6.706, 0.15, 6.206], [2.934, 7.616, 5.073], [1.292, 8.655, 6.787], [1.467, 5.441, 11.854], [8.154, 0.487, 6.933], [1.854, 2.555, 5.847], [8.625, 9.85, 10.92], [3.222, 4.779, 9.297], [5.591, 9.464, 13.796], [5.428, 6.023, 10.226], [9.471, 7.399, 7.005], [2.097, 5.195, 13.338], [7.084, 4.106, 5.848], [3.388, 9.598, 12.362], [0.23, 2.167, 10.925], [5.155, 3.43, 10.374], [3.6, 8.71, 9.894], [10.009, 3.853, 5.592], [5.543, 4.683, 7.995], [6.206, 1.139, 12.582], [7.2, 7.194, 11.564], [6.66, 7.089, 9.995], [1.006, 5.393, 14.527], [10.248, 1.579, 13.86], [2.164, 1.002, 7.985], [2.532, 9.233, 11.033], [2.068, 5.464, 8.408], [9.814, 6.896, 11.174], [3.958, 0.776, 10.027], [7.396, 3.37, 11.964], [8.352, 6.4, 7.637], [6.032, 5.204, 6.521], [10.206, 9.215, 8.778], [9.209, 2.901, 22.094], [1.703, 9.762, 21.475], [9.948, 1.392, 20.239], [7.531, 4.147, 16.866], [3.172, 4.783, 16.178], [3.749, 8.054, 16.197], [3.146, 8.162, 21.924], [3.148, 6.403, 13.742], [7.501, 3.918, 20.075], [8.715, 7.954, 18.464], [9.788, 8.246, 23.739], [5.806, 3.157, 21.015], [1.734, 1.167, 23.4], [2.915, 1.126, 21.737], [8.493, 4.717, 18.509], [4.874, 5.239, 20.842], [6.12, 2.779, 16.701], [3.963, 2.944, 21.89], [8.52, 0.983, 21.89], [0.559, -0.317, 19.646], [7.371, 1.205, 16.914], [6.644, 4.318, 22.635], [5.912, 10.079, 20.776], [7.391, 0.778, 19.858], [9.6, 6.596, 21.853], [7.046, 7.309, 23.665], [5.771, 6.182, 22.714], [0.378, 0.931, 17.927], [9.714, 9.737, 21.599], [1.339, 3.118, 21.601], [1.815, 8.214, 23.554], [6.584, 1.728, 22.016], [8.735, 5.353, 12.953], [0.46, 6.488, 23.314], [1.557, 6.378, 21.615], [2.0, 1.319, 19.96], [5.895, 6.958, 19.762], [2.233, 4.637, 19.751], [1.726, 4.593, 23.623], [3.467, 1.248, 18.425], [2.066, 6.498, 17.81], [10.095, 4.735, 20.102], [8.705, 1.286, 18.452], [9.24, 0.357, 14.273], [8.554, 4.806, 21.855], [4.632, 6.36, 18.314], [0.763, 2.939, 19.468], [2.469, 9.924, 18.348], [0.913, 6.352, 19.574], [2.857, 4.738, 21.915], [0.346, 2.95, 23.295], [7.46, 8.516, 20.047], [8.216, 8.105, 22.26], [9.73, 0.985, 23.582], [3.442, 8.157, 18.195], [0.797, 7.989, 15.742], [4.644, 1.16, 20.051], [7.213, 9.899, 22.258], [3.504, 4.716, 18.108], [9.75, 4.776, 23.635], [7.336, 6.427, 18.482], [5.23, 7.954, 21.477], [7.259, 6.382, 21.27], [9.841, 6.207, 17.995], [3.776, 6.329, 22.975], [4.142, 10.086, 22.162], [2.782, 7.638, 20.029], [9.261, 9.889, 18.401], [2.335, 6.708, 15.685], [9.671, 3.097, 18.169], [4.984, 3.305, 18.334], [0.522, 9.835, 23.188], [5.18, 8.927, 18.918], [2.956, 2.535, 15.248], [6.772, 1.701, 10.184], [4.443, 1.165, 16.674], [8.377, 8.428, 16.543], [8.713, 7.856, 13.505], [5.169, 3.117, 12.785], [9.929, 3.548, 11.249], [2.335, 2.851, 17.904], [0.111, 8.17, 19.467], [7.751, 9.871, 12.909], [5.343, 3.259, 15.006], [9.383, 6.354, 15.404], [9.41, 2.989, 13.781], [4.736, 7.536, 12.514], [10.346, 9.949, 16.162], [5.945, 9.589, 16.302], [0.911, 1.479, 14.959]]}, "notes_on_the_results": {"known_limit": "Where our DFT code holds a lanthanide's 4f shell in the core, it uses pslibrary's PAW files with an added f projector. That projector was set by agreement with VASP, so a repeat in VASP isn't wholly independent. "}, "run_times": ["melt and quench of 2 cells with the learned potential PET-MAD, 64 runs (162 atoms): 2,085 to 5,682 s each on 4 vCPUs (AMD EPYC, Intel Xeon).", "r²SCAN relaxation in our DFT code, 128 runs (162 atoms): 158 to 825 s each on 16 vCPUs (AMD EPYC, Intel Xeon).", "HSE06 single point in our DFT code, 4 runs (162 atoms): 717 to 1,024 s each on 16 vCPUs (Intel Xeon)."]}